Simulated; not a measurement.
{"formula": "MnRhPdIn", "space_group": "I-4m2", "property": "altermagnetism and spin splitting", "method": {"name": "r²SCAN", "program": "dft", "known_error": "Its classing of a given order agreed with a second analysis for all 137 antiferromagnets in our tests, so it is as sure as the calculated order and structure."}, "notes": ["The remaining notes are on the crystal's structure and ground state.", "r²SCAN can give a metal moments that are too large, or that the real one lacks, and can choose the wrong order."], "caution": "The crystal's structure or ground state is in some doubt; see the notes after the results.", "structure": {"cell": {"a": 4.258, "c": 6.901}, "sites": [["Mn", "2a", 0, 0, 0], ["Rh", "2c", 0, 0.5, 0.25], ["Pd", "2d", 0, 0.5, 0.75], ["In", "2b", 0, 0, 0.5]], "relaxed_in": "r²SCAN", "starting_structure": "a calculated one from the Alexandria database"}, "values": {"is_altermagnet": false, "largest_spin_moment_within_a_sphere_μB": 4.12}, "ground_state": {"method": "r²SCAN", "program": "dft", "energy_above_hull_meV_per_atom": 0, "magnetic_order": "antiferromagnetic"}, "notes_on_the_results": {"notes": ["In the calculated order, spins are parallel out to 4.26 Å, and opposed in all of the Mn–Mn pairs at 4.58 Å and in none at 6.02 Å. The real crystal's pattern can be another.", "It isn't an altermagnet, since a translation takes one spin's atoms to the other's, which makes the two spins' bands the same at every k-point. None of the orders that were searched is one.", "The remaining notes are on the crystal's structure and ground state.", "The crystal's relaxation began in space group F-43m with 4 atoms in the primitive cell, and didn't keep that symmetry.", "Against the structure on which the magnetic orders were first compared, the lowest one's relaxation strains the crystal by up to 9.0%."]}}